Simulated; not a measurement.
{"formula": "Tl3Bi3VS8", "space_group": "R-3m", "property": "band gap", "method": {"name": "HSE06, without phonons or spin–orbit coupling", "program": "dft", "known_error": "In our tests HSE06 left no gap in two magnets that are measured to have one of about 1 eV or more."}, "notes": ["The calculation keeps the crystal's symmetry, so it could miss a gap that needs orbitals or charges to order, or atoms to pair.", "The remaining notes are on the crystal's structure and ground state.", "Without a U, r²SCAN+rVV10 can turn an insulating sulfide or selenide with moments into a metal, as r²SCAN did GaV₄S₈ in our tests, though most such metals had no gap in HSE06 either.", "r²SCAN+rVV10 can give a metal moments that are too large, or that the real one lacks, and can choose the wrong order."], "caution": "Some of these results are doubtful; see the notes after them.", "structure": {"cell": {"a": 7.892, "c": 22.132}, "sites": [["Tl", "9d", 0.5, 0, 0.5], ["Bi", "9e", 0.5, 0, 0], ["V", "3a", 0, 0, 0], ["S", "6c", 0, 0, 0.2608], ["S", "18h", 0.1478, 0.8522, 0.0638]], "relaxed_in": "r²SCAN+rVV10", "starting_structure": "a calculated one from the Alexandria database"}, "values": {"band_gap_eV": 0.0}, "ground_state": {"method": "r²SCAN+rVV10", "program": "dft", "energy_above_hull_meV_per_atom": 58, "band_gap_eV": 0.0, "band_gap_with_spin_orbit_eV": 0.0, "magnetic_order": "ferromagnetic"}, "notes_on_the_results": {"notes": ["It isn't counted as a half-metal in HSE06: the minority spin has a gap of 1.15 eV, but the Fermi level lies at or beyond its lower edge.", "HSE06's state is the lower of two that were found with the d or f orbitals filled differently, by 3 meV per atom."]}, "run_times": {"this_property": ["HSE06 single point with band energies (15 atoms, 50 k-points, bands at 7 k-points, spin-polarised): 4.5 min on 16 vCPUs (AMD EPYC).", "PBEsol+U single point (15 atoms, 2×2×2 k-mesh, spin-polarised): 23 s on 4 vCPUs (Intel Xeon).", "PBEsol+U search for the lowest filling of the orbitals (15 atoms, 2×2×2 k-mesh, spin-polarised, light settings): 3.1 min on 4 vCPUs (Intel Xeon).", "PBEsol+U single point, 5 runs (15 atoms, 2×2×2 k-mesh, spin-polarised): 15 to 23 s each on 4 vCPUs (Intel Xeon), summing to 1.7 min.", "HSE06 single point with band energies (15 atoms, 50 k-points, bands at 7 k-points, spin-polarised): 2.4 min on 32 vCPUs (Intel Xeon).", "Together these used 2.8 vCPU-hours."]}}